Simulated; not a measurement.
{"formula": "Pd5Cu6Zn", "space_group": "Immm", "property": "optical response and colour of a metal", "method": {"name": "r²SCAN", "program": "dft", "known_error": "In our tests on 21 metals, its reflectance near 633 nm missed the measured one by 4 percentage points in the median, but by 19 to 28 in copper, TiN and AuAl₂, and in an earlier test by 38 in VN."}, "notes": ["The spectrum is that of independent particles, without local fields or spin–orbit coupling. The free electrons' damping isn't calculated, but taken as 0.1 eV. The transitions between bands are smeared by 0.1 eV, and their lifetimes, which would smooth peaks and dips, are left out.", "A reflectance is a flat surface's at normal incidence, and the colour is that of its mirror reflection in daylight. They and ε are means over polarisations. The film is free-standing and has that mean ε, and the sunlight is AM1.5G. The sphere is far smaller than the wavelength, and a value for a range is a mean over photon energy.", "r²SCAN puts the filled d bands of Cu too high, so any transitions from them begin too low, in a true metal by some tenths of an eV.", "The lowest plasmon is taken as the first energy at which ε₁ rises through zero with an ε₂ under 2, or under 5 if that zero is sharp."], "structure": {"cell": {"a": 3.862, "b": 7.059, "c": 11.559}, "sites": [["Pd", "2a", 0, 0, 0], ["Pd", "4i", 0, 0, 0.3436], ["Pd", "4j", 0.5, 0, 0.1708], ["Cu", "4h", 0, 0.2571, 0.5], ["Cu", "8l", 0, 0.2472, 0.1669], ["Zn", "2d", 0.5, 0, 0.5]], "relaxed_in": "r²SCAN", "starting_structure": "a calculated one from the Alexandria database"}, "values": {"unscreened_plasma_energy_of_free_electrons_eV": 5.56, "least_unscreened_plasma_energy_over_polarisations_eV": 5.21, "polarisation_of_plasmon_and_onset": "along a", "lowest_plasmon_eV": null, "interband_onset_eV": null, "reflectance_percent": {"450 nm": 56, "550 nm": 61, "633 nm": 65, "650 nm": 65}, "permittivity_at_633_nm": {"ε1": -9.8, "ε2": 19}, "interband_ε2": {"0.5 eV": 40, "0.75 eV": 21, "1 eV": 23, "1.25 eV": 23, "1.5 eV": 24, "2 eV": 17, "3 eV": 10, "5 eV": 5.6}, "plasmonic_quality_−ε1/ε2_at_633_nm": 0.53, "colour_CIELAB": {"L*": 82, "a*": 1, "b*": 5, "C*": 5}, "sunlight_absorbed_by_an_opaque_piece_percent": 34, "daylight_through_a_10_nm_film_percent": 26, "width_of_hyperbolic_range_eV": 0.0, "absorption_of_a_small_sphere_in_water_um2_per_um3": {"400 to 700 nm": 19, "700 to 1350 nm": 5.1}, "mean_interband_ε2_from_800_to_2500_nm": 23}, "ground_state": {"method": "r²SCAN", "program": "dft", "energy_above_hull_meV_per_atom": 52, "magnetic_order": "none"}, "notes_on_the_results": {"notes": ["The free electrons' plasma energy is 5.56 eV (6.0 along a, 5.5 along b and 5.2 along c). The plasmon is given for light polarised along a, where the crystal conducts best. That polarisation's ε₁ first rises through zero at 7.57 eV, but with an ε₂ of 2.8 that is too damped to count as a plasmon. With such a loss a zero counts only if its width is under a fifth of its energy, and this one's width is more than that energy. That polarisation has no plasmon up to 24 eV.", "For light polarised along a, the ε₂ of the transitions between bands is already over 1 at 0.3 eV, the lowest energy that is looked at, so no onset is given.", "The absorption of a small sphere of it in water has no strong, clear peak between 0.5 and 5 eV, but rises to 80 μm² per μm³ by 5 eV. The sphere's plasmon needs ε₁ near −3.5 and a small ε₂.", "From 7.21 eV to 7.67 eV, ε₁ is negative for one polarisation and positive for another. But to count as hyperbolic it has to be larger in size than ε₂ in both, and no such range is 0.05 eV wide. Within that stretch it comes nearest at 7.44 eV, where ε is −0.08 + 2.9i along a, 0.26 + 2.8i along b and −0.26 + 2.8i along c."]}, "run_times": {"this_property": ["r²SCAN single point with independent-particle optics (12 atoms, 400 k-points, 100-point k-mesh for the optics, 185 bands, k·p interpolation between the k-points): 4.9 min on 4 vCPUs (Intel Xeon)."]}}